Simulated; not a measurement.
{"formula": "Ag3NiF7", "space_group": "C2/m", "property": "electronic permittivity and Born charges", "method": {"name": "HSE06 perturbation theory, with the ions held, on the structure from r²SCAN+U (U = 2.4 eV on Ni), in its magnetic order", "program": "dft", "known_error": "In our tests of HSE06 on 15 magnetic insulators, beside four in which it gave no value or didn't finish, the electronic permittivity was typically 6% from the measured one, and no crystal's mean error was much over 10%, except in two compounds of Eu, whose values were 20 and 51% too high, but no tested crystal had a moment on a 4d or 5d metal."}, "notes": ["The indices and the reflectance, at normal incidence, hold well below the gap and above the vibrations, and the polarisability is by Clausius and Mossotti's relation. A single permittivity is a mean over directions, and the single index and the reflectance follow from the mean electronic permittivity. The principal indices are listed lowest first, and the birefringence is their spread.", "Tensors have x along a and y in the plane of a and b, and a Born tensor is that of the atom at its site's listed position, with a row for each direction of the field. An element's sites are numbered in the structure's order.", "The remaining notes are on the crystal's structure and ground state.", "r²SCAN+U can choose the wrong magnetic order, or give one to a crystal that really has none."], "caution": "Some of these results are doubtful; see the notes after them.", "values": {"electronic_permittivity": 8.93, "refractive_index": 2.99, "principal_refractive_indices": [1.729, 2.081, 4.412], "birefringence": 2.682, "reflectance_below_the_gap": 0.248, "electronic_polarisability_Å3_per_formula_unit": 25.5, "electronic_permittivity_tensor": [[4.31, 0, -0.15], [0, 19.5, 0], [-0.15, 0, 3.01]], "born_charges_e": [{"site": "Ag1", "mean": 2.99, "tensor": [[3.13, 0, 0.45], [0, 3.78, 0], [0.55, 0, 2.06]]}, {"site": "Ag2", "mean": 3.76, "tensor": [[1.86, 0, -0.11], [0, 7.54, 0], [-0.47, 0, 1.87]]}, {"site": "Ni", "mean": 1.51, "tensor": [[2.25, 0, -0.43], [0, 0.12, 0], [-0.13, 0, 2.16]]}, {"site": "F1", "mean": -5.12, "tensor": [[-0.66, 0, 0.09], [0, -13.93, 0], [0.08, 0, -0.75]]}, {"site": "F2", "mean": -1.08, "tensor": [[-2.13, 0, -0.47], [0, -0.19, 0], [-0.22, 0, -0.93]]}, {"site": "F3", "mean": -1.18, "tensor": [[-1.05, 0.13, 0.26], [2.47, -1.17, -1.82], [0.22, 0, -1.34]]}]}, "structure": {"cell": {"a": 7.875, "b": 6.911, "c": 6.232, "beta": 119.62}, "sites": [["Ag", "2a", 0, 0, 0], ["Ag", "4h", 0, 0.3045, 0.5], ["Ni", "2b", 0, 0.5, 0], ["F", "2c", 0, 0, 0.5], ["F", "4i", 0.2868, 0, 0.0803], ["F", "8j", 0.1112, 0.2891, 0.2467]], "relaxed_in": "r²SCAN+U (U = 2.4 eV on Ni)", "starting_structure": "a calculated one from the Alexandria database"}, "ground_state": {"method": "r²SCAN+U", "program": "dft", "energy_above_hull_meV_per_atom": 55, "magnetic_order": "antiferromagnetic"}, "notes_on_the_results": {"notes": ["For one entry of the Born tensor of the site F1, PBEsol+U, on its own structure, gives 2.16 e and HSE06 gives −13.93 e. So large a difference is rare in our runs, and either calculation's Born charges may be far off, as may any figure that rests on them.", "Where the gap without exact exchange is narrow or closed, as it is here, HSE06's electronic permittivity can be far off.", "The structure's stability wasn't tested in HSE06. In PBEsol+U a vibration at Γ is imaginary, at 43i cm⁻¹.", "The remaining notes are on the crystal's structure and ground state.", "The crystal has moments on Ag, which has no U, and in our tests on such compounds so narrow a gap in r²SCAN+U was typically a seventh of HSE06's."]}, "run_times": {"this_property": ["HSE06 single point (44 atoms, 20 k-points, spin-polarised): 1.9 h on 16 vCPUs (Intel Xeon).", "HSE06 DFPT permittivity and Born charges with their ground state (44 atoms, 20 k-points, further k-points of its own for the field's response, spin-polarised): 97 min on 32 vCPUs (AMD EPYC).", "Together these used 82 vCPU-hours."]}}